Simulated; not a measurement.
{"formula": "NaZn2AlTe4", "space_group": "I-42m", "property": "refractive index and optical absorption", "method": {"name": "r²SCAN+rVV10 by independent particles, moved to HSE06's gap, without excitons, local fields, phonons or spin–orbit coupling", "program": "dft", "known_error": "In our tests on 54 crystals with direct gaps over 1.2 eV, it missed the refractive index measured below the gap by 3% on average, while Abbe numbers were about a quarter too high, and absorption near the edge was often only half the measured."}, "notes": ["If p, d or f levels of Te form a band edge, spin–orbit coupling mixes them, which can shrink the spread between polarisations.", "The onsets share the error of HSE06's gap. In our tests on 150 semiconductors to which it gave 1 to 4 eV, HSE06 missed the measured gap by 0.3 eV on average, and was up to about 1 eV too narrow in ionic ones.", "The remaining notes are on the crystal's structure and ground state.", "The gap in r²SCAN+rVV10 is typically 20 to 30% too narrow, by our tests.", "With spin–orbit coupling a gap in r²SCAN+rVV10 is usually too narrow, so it needn't be nearer the real one than the gap without."], "caution": "Some of these results are doubtful; see the notes after them.", "values": {"refractive_index_at_long_wavelengths": 2.54, "electronic_permittivity": 6.47, "refractive_index_at_589_nm": 2.81, "refractive_index_at_589_nm_by_polarisation": {"across c": 2.8, "along c": 2.83}, "birefringence_at_long_wavelengths": 0.009, "birefringence_at_589_nm": 0.029, "abbe_number": null, "onset_of_direct_absorption_at_1_per_μm_eV": 2.3, "onset_above_band_gap_eV": 0.1, "onset_of_direct_absorption_at_10_per_μm_eV": 3.14, "direct_absorption_at_589_nm_per_μm": 0, "efficiency_of_an_ideal_solar_cell_0.5_μm_thick_by_direct_absorption_percent": 15.9}, "structure": {"cell": {"a": 6.404, "c": 12.001}, "sites": [["Na", "2a", 0, 0, 0], ["Zn", "4d", 0, 0.5, 0.25], ["Al", "2b", 0, 0, 0.5], ["Te", "8i", 0.2295, 0.2295, 0.3675]], "relaxed_in": "r²SCAN+rVV10", "starting_structure": "a calculated one from the Alexandria database"}, "ground_state": {"method": "r²SCAN+rVV10", "program": "dft", "energy_above_hull_meV_per_atom": 59, "magnetic_order": "none"}, "notes_on_the_results": {"notes": ["Every transition is moved up by 0.46 eV, which makes the least direct gap 2.19 eV, as in HSE06. That is also its band gap.", "The transition across r²SCAN+rVV10's least direct gap, at Γ, is allowed: its Kane energy 2|p|²/m is 2.92 eV, as a mean over polarisations (0.00 across c and 8.8 along c). Another strong transition lies only 0.09 eV higher, and isn't counted.", "Some polarisation reaches 1 per μm at 2.23 eV, and at 2.32 eV all of them do, a spread of 0.09 eV. By axis, it is first reached at 2.32 eV across c and 2.23 eV along c.", "Up to 9 eV, the mean ε₂, smoothed by 0.1 eV, has peaks of 10 at 4.3 eV and 12 at 5.0 eV.", "The mean index rises by 0.2391 from 656 to 486 nm, for an Abbe number of 7.6, which doesn't count, since the crystal absorbs at or near those wavelengths.", "Sunlight (AM1.5G) offers 10.7 mA/cm² above the band gap of 2.19 eV, of which a film 500 nm thick on a mirror, with no reflection at its front, absorbs 9.1. With only the radiative loss of a perfect absorber with that gap, a film's efficiency would be 15.9%.", "Spin–orbit coupling, which is left out, narrows the least direct gap by 0.26 eV, and may move the onsets by as much. The absorption at 589 nm could then be much stronger."]}, "run_times": {"this_property": ["HSE06 single point with band energies (8 atoms, 75 k-points, bands at 5 k-points): 31 s on 16 vCPUs (Intel Xeon).", "r²SCAN+rVV10 single point with independent-particle optics (8 atoms, 75 k-points, 94 bands, k·p interpolation between the k-points): 36 s on 4 vCPUs (Intel Xeon).", "r²SCAN+rVV10 single point with independent-particle optics (8 atoms, 75 k-points, 1 k-point for the optics, 16 empty bands): 38 s on 4 vCPUs (Intel Xeon).", "Together these used 13 vCPU-minutes."]}}